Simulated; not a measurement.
{"formula": "C12H16N4O6S", "space_group": "P2_1", "property": "refractive index and optical absorption", "method": {"name": "r²SCAN+rVV10 by independent particles, moved to HSE06's gap, without excitons, local fields, phonons or spin–orbit coupling", "program": "dft", "known_error": "In our tests on three crystals of molecules or rare-gas atoms the refractive index was 6 to 9% too high, partly because their relaxed cells are denser than the measured ones."}, "notes": ["Local fields, which are strong in a molecule or a molecular ion, would lower the index most along its bonds, and can halve the birefringence, though they hardly changed a carbonate's.", "The onsets rest on HSE06's gap, which is too narrow in such crystals, and leave out excitons, which lower a real edge and so take back much of that error, or reverse it. In our two tests, that gap lay 0.3 and 0.4 eV above the measured edge of absorption.", "Coordinates of k are in the reciprocal axes of the conventional cell.", "The remaining notes are on the crystal's structure and ground state.", "In a crystal of molecules, the gap in r²SCAN+rVV10 was typically 35 to 45% narrower than by G₀W₀ in our tests."], "structure": {"cell": {"a": 4.865, "b": 21.516, "c": 6.654, "beta": 103.14}, "sites": [["C", "2a", 0.0121, 0, 0.3436], ["C", "2a", 0.0118, 0.2262, 0.1189], ["C", "2a", 0.0171, 0.5673, 0.7355], ["C", "2a", 0.0638, 0.3352, 0.0642], ["C", "2a", 0.0649, 0.7544, 0.6916], ["C", "2a", 0.2669, 0.3738, 0.8265], ["C", "2a", 0.2548, 0.5625, 0.122], ["C", "2a", 0.2911, 0.2619, 0.8708], ["C", "2a", 0.298, 0.4818, 0.6818], ["C", "2a", 0.2913, 0.5659, 0.9028], ["C", "2a", 0.3617, 0.3164, 0.7729], ["C", "2a", 0.495, 0.3825, 0.5788], ["H", "2a", 0.1111, 0.2512, 0.4422], ["H", "2a", 0.1495, 0.1263, 0.476], ["H", "2a", 0.0776, 0.0054, 0.6465], ["H", "2a", 0.1029, 0.9724, 0.2369], ["H", "2a", 0.142, 0.4733, 0.0996], ["H", "2a", 0.1632, 0.0802, 0.2009], ["H", "2a", 0.1672, 0.1895, 0.1629], ["H", "2a", 0.1731, 0.7083, 0.9914], ["H", "2a", 0.1512, 0.6048, 0.1586], ["H", "2a", 0.2528, 0.7337, 0.6569], ["H", "2a", 0.3785, 0.4977, 0.5492], ["H", "2a", 0.4197, 0.6069, 0.8873], ["H", "2a", 0.3537, 0.6408, 0.5122], ["H", "2a", 0.4627, 0.5589, 0.2276], ["H", "2a", 0.4132, 0.9064, 0.5328], ["H", "2a", 0.4814, 0.1817, 0.6214], ["O", "2a", 0.0411, 0.6087, 0.5745], ["O", "2a", 0.0783, 0.5121, 0.1503], ["O", "2a", 0.1797, 0.9919, 0.5421], ["O", "2a", 0.3457, 0.207, 0.8395], ["O", "2a", 0.4417, 0.5103, 0.8672], ["O", "2a", 0.4669, 0.161, 0.4885], ["N", "2a", 0.1275, 0.386, 0.9756], ["N", "2a", 0.1356, 0.2762, 0.0184], ["N", "2a", 0.3522, 0.4159, 0.6987], ["N", "2a", 0.507, 0.3228, 0.619], ["S", "2a", 0.1343, 0.8364, 0.7494]], "relaxed_in": "r²SCAN+rVV10", "starting_structure": "a measured one from the Crystallography Open Database"}, "values": {"refractive_index_at_long_wavelengths": 1.75, "electronic_permittivity": 3.05, "refractive_index_at_589_nm": 1.79, "refractive_index_at_589_nm_by_polarisation": {"at 43° from a": 1.57, "along b": 1.86, "at 30° from c": 1.9}, "birefringence_at_long_wavelengths": 0.286, "birefringence_at_589_nm": 0.332, "abbe_number": 24, "onset_of_direct_absorption_at_1_per_μm_eV": 4.37, "onset_above_band_gap_eV": 0.03, "onset_of_direct_absorption_at_10_per_μm_eV": 4.37, "direct_absorption_at_589_nm_per_μm": 0, "efficiency_of_an_ideal_solar_cell_0.5_μm_thick_by_direct_absorption_percent": 0.0}, "ground_state": {"method": "r²SCAN+rVV10", "program": "dft", "energy_above_hull_meV_per_atom": 217, "magnetic_order": "none"}, "notes_on_the_results": {"notes": ["Every transition is moved up by 0.78 eV, which makes the least direct gap 4.37 eV, as in HSE06. The band gap in HSE06 is 4.34 eV, and without phonons nothing is absorbed between the two.", "The transition across r²SCAN+rVV10's least direct gap, at a point near k = (0.25, 0.12, 0.24), is allowed: its Kane energy 2|p|²/m is 1.72 eV, as a mean over polarisations. Several states lie at each end, and the Kane energy is summed over those at one end.", "Some polarisation reaches 1 per μm at 4.37 eV, and at 4.46 eV all of them do, a spread of 0.09 eV. The first polarisation lies at 30° from c and the last at 44° from a, 89° apart.", "Up to 11 eV, the mean ε₂, smoothed by 0.1 eV, has 5 peaks, of which the lowest in energy and the most prominent are 3.4 at 4.6 eV, 1.5 at 5.9 eV, 1.9 at 6.4 eV and 2.7 at 8.9 eV.", "The remaining notes are on the crystal's structure and ground state.", "Its volume ends 7% smaller than in the measured structure from which it began. The calculation leaves out thermal and zero-point expansion."]}, "run_times": {"this_property": ["HSE06 single point with band energies (78 atoms, 10 k-points, bands at 8 k-points): 62 s on 32 vCPUs (Intel Xeon).", "r²SCAN+rVV10 single point with independent-particle optics (78 atoms, 24 k-points, 12-point k-mesh for the optics, 300 bands, k·p interpolation between the k-points): 1.7 min on 16 vCPUs (Intel Xeon).", "r²SCAN+rVV10 single point with independent-particle optics (78 atoms, 24 k-points, 1 k-point for the optics, 113 empty bands): 47 s on 16 vCPUs (AMD EPYC).", "Together these used 73 vCPU-minutes."]}}